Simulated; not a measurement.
{"formula": "Mo(PO4)F", "space_group": "C2/m", "property": "dielectric response", "method": {"name": "r²SCAN+U (U = 2.7 eV on Mo) finite displacements for the vibrations and the Born charges, by forces and Berry phases, and HSE06 perturbation theory for the electronic permittivity, at 0 K, in its magnetic order", "program": "dft", "known_error": "In our tests of this method on magnetic insulators in which HSE06 gave a value, most of them with a U, the electronic permittivity was typically 5% from the measured one (12 crystals, whose mean errors reached 10%), and the static one typically 7% (15, many measured at room temperature, whose mean errors reached 21%), but no tested crystal had a moment on a 4d or 5d metal."}, "notes": ["Perturbation theory here doesn't take r²SCAN with spin, so the electronic permittivity is HSE06's, on the same structure.", "The indices and the reflectance, at normal incidence, hold well below the gap and above the vibrations, and the polarisability is by Clausius and Mossotti's relation. A single permittivity is a mean over directions, and the single index and the reflectance follow from the mean electronic permittivity. The principal indices are listed lowest first, and the birefringence is their spread.", "Tensors have x along a and y in the plane of a and b, and a Born tensor is that of the atom at its site's listed position, with a row for each direction of the field. An element's sites are numbered in the structure's order.", "The listed frequencies are harmonic, at Γ and transverse, with each degenerate set given once. Stability away from Γ wasn't calculated.", "The remaining notes are on the crystal's structure and ground state.", "The gap in r²SCAN+U may be too narrow, but a U on Mo or W can also open a gap in a crystal that is really a metal.", "r²SCAN+U can choose the wrong magnetic order, or give one to a crystal that really has none."], "caution": "Some of these results are doubtful; see the notes after them.", "structure": {"cell": {"a": 8.286, "b": 6.354, "c": 7.863, "beta": 117.68}, "sites": [["Mo", "4i", 0.1833, 0, 0.2117], ["P", "4i", 0.3654, 0, 0.6941], ["O", "4i", 0.2188, 0, 0.4859], ["O", "4i", 0.444, 0, 0.2939], ["O", "8j", 0.1537, 0.3075, 0.1986], ["F", "4i", 0.0956, 0, 0.9131]], "relaxed_in": "r²SCAN+U (U = 2.7 eV on Mo)", "starting_structure": "a calculated one from the Alexandria database"}, "values": {"static_permittivity": 8.23, "electronic_permittivity": 3.35, "ionic_permittivity": 4.88, "refractive_index": 1.83, "principal_refractive_indices": [1.715, 1.833, 1.938], "birefringence": 0.223, "reflectance_below_the_gap": 0.086, "electronic_polarisability_Å3_per_formula_unit": 9.62, "static_permittivity_tensor": [[7.34, 0, 1.86], [0, 10.6, 0], [1.86, 0, 6.73]], "electronic_permittivity_tensor": [[3.24, 0, 0.19], [0, 3.76, 0], [0.19, 0, 3.06]], "born_charges_e": [{"site": "Mo", "mean": 5.01, "tensor": [[4.54, 0, 1.16], [0, 5.91, 0], [0.84, 0, 4.57]]}, {"site": "P", "mean": 4.87, "tensor": [[4.93, 0, -0.54], [0, 5.73, 0], [0.56, 0, 3.96]]}, {"site": "O1", "mean": -1.82, "tensor": [[-1.1, 0, 0.02], [0, -1.18, 0], [-0.08, 0, -3.2]]}, {"site": "O2", "mean": -2.23, "tensor": [[-4.51, 0, -0.68], [0, -1.22, 0], [-0.74, 0, -0.97]]}, {"site": "O3", "mean": -2.26, "tensor": [[-1.32, 0.94, 0.28], [0.82, -4.31, -0.78], [0.05, -0.44, -1.15]]}, {"site": "F", "mean": -1.3, "tensor": [[-1.21, 0, -0.51], [0, -0.63, 0], [-0.68, 0, -2.06]]}], "infrared_active_frequencies_cm-1": [105, 178, 209, 250, 280, 324, 365, 391, 398, 408, 454, 558, 585, 629, 959, 972, 1067, 1144], "permittivity_that_each_adds": [0.02, 0.08, 0.06, 0.61, 0.88, 0.1, 0.42, 0.93, 0.04, 0.3, 0.15, 0.04, 0.04, 0.05, 0.58, 0.4, 0.02, 0.15], "other_optical_frequencies_cm-1": [21, 106, 113, 158, 185, 221, 228, 274, 335, 364, 395, 408, 413, 453, 559, 611, 649, 957, 974, 1070, 1088], "highest_polar_longitudinal_frequency_cm-1": 1238}, "ground_state": {"method": "r²SCAN+U", "program": "dft", "energy_above_hull_meV_per_atom": 26, "magnetic_order": "antiferromagnetic"}, "notes_on_the_results": {"notes": ["Of the 4.88 that the ions add to the mean permittivity, 0.93 comes from the vibration at 391 cm⁻¹ (kinetic energy 83% O and 15% Mo), 0.88 from that at 280 cm⁻¹ (47% O and 43% Mo) and 0.61 from that at 250 cm⁻¹ (53% F, 27% O and 20% Mo). The polar vibrations' mean frequency, weighted by what each adds and taken over inverse squares, is 351 cm⁻¹. That leaves out those under 178 cm⁻¹, which together add only 0.02.", "The lowest optical vibration's kinetic energy is 64% O and 25% Mo, and the highest one's 66% O and 33% P.", "The lowest vibration at Γ, at 21 cm⁻¹, is too near zero to tell whether the crystal would distort.", "The structure's symmetry forbids piezoelectricity.", "For comparison, the crystal was relaxed again and calculated wholly in PBEsol, with a U of 4.38 eV on Mo. Its volume there is 0.6% larger. Its gap on the k-mesh is then 1.60 eV. That gives a mean electronic permittivity of 3.67 and a static one of 8.60, with the lowest vibration at 33 cm⁻¹. That relaxation, and any run in PBEsol with phonons or Berry phases, count in this record's times, but not in its values.", "The remaining notes are on the crystal's structure and ground state.", "A U works against bonds between atoms of Mo or W, and favours moments in their place. In this crystal, atoms of Mo or W have moments, and their polyhedra share edges or faces. Not all such neighbours really bond. But if these do, their moments, their couplings and the gap may be false, and a form with shorter bonds may be more stable. An oxide may also seem much more stable than it is: of 36 with such moments, the U lowered the energy above the hull in 28, and by over 100 meV per atom in 11."]}, "run_times": {"this_property": ["r²SCAN+U finite-difference Γ-point phonons with their ground state (14 atoms, 98 k-points, spin-polarised): 16 min on 16 vCPUs (Intel Xeon).", "r²SCAN+U single point with Berry-phase polarisation, 27 runs (14 atoms, 6×6×6 k-mesh, spin-polarised): 12 to 55 s each on 16 vCPUs, summing to 14 min.", "HSE06 single point (14 atoms, 30 k-points, spin-polarised): 2.5 min on 16 vCPUs (Intel Xeon).", "HSE06 DFPT permittivity and Born charges with their ground state (14 atoms, 30 k-points, further k-points of its own for the field's response, spin-polarised): 4.5 min on 32 vCPUs (Intel Xeon).", "PBEsol+U single point, 4 runs (14 atoms, spin-polarised): from 9 s (36 k-points, light settings) to 16 s (63 k-points) on 4 vCPUs (AMD EPYC), summing to 48 s.", "PBEsol+U single point (14 atoms, 245 k-points, spin-polarised): 18 s on 16 vCPUs (AMD EPYC).", "PBEsol+U search for the lowest filling of the orbitals, 2 runs (14 atoms, 16 k-points, spin-polarised, light settings): 7 to 34 s each on 4 vCPUs (AMD EPYC).", "PBEsol+U relaxation (14 atoms, 63 k-points, spin-polarised, 7 steps): 14 s on 16 vCPUs (AMD EPYC).", "PBEsol+U single point with band energies, 3 runs (14 atoms, 245 k-points, spin-polarised): from 17 s (bands at 65 k-points) to 25 s (bands at 122 k-points) on 16 vCPUs (AMD EPYC), summing to 59 s.", "PBEsol+U DFPT Γ-point phonons, permittivity and Born charges with their ground state (14 atoms, 98 k-points, further k-points of its own for the field's response, spin-polarised): 77 s on 16 vCPUs (AMD EPYC).", "Together these used 12 vCPU-hours."]}}